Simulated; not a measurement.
{"formula": "CuAsO4", "space_group": "C2/m", "property": "point defect", "of": {"defect": "As on Cu's site"}, "method": {"name": "r²SCAN+rVV10 supercell at one k-point, searched from several starting structures in PBEsol, relaxed in VASP, given its energies by single points in our DFT code, corrected for its size, and set against HSE06's band edges", "program": "VASP 6.6.1 for the supercells' structures, with our DFT code for their energies, our DFT code for the band edges and the permittivity, and pydefect 0.10.1 for the correction", "known_error": "This sort of defect wasn't checked systematically, but donors' levels deeper than 0.1 eV were 0.4 eV from measured ones on average, and anion vacancies' 0.6 eV; formation energies were 0.5 eV off for Schottky and Frenkel pairs, nearly all in halides, and a like calculation of neutral oxygen vacancies was 0.8 eV off. All those tests but the oxygen vacancies' had VASP's energies for the supercells, and not our DFT code's. The cells weren't relaxed again in our DFT code, which would usually change the energies only slightly. A capture's relaxation and emission peak are more sensitive to that."}, "notes": ["Charges from +2 to 0 were calculated, in a supercell of 72 atoms whose images lie 9.6 Å apart. There, at one mean-value k-point, away from Γ, VASP relaxed eight defect structures with PBEsol, and then, with r²SCAN+rVV10, the best at each charge that the defect held. A relaxation stops, often at its first step in the second functional, once it is predicted to gain under 4 meV more in the first or 8 meV in the second, and that gain is counted. One that runs out of steps may have up to 50 meV left. The size correction (after Kumagai and Oba) uses a static permittivity of 4.5 to 18.0 by axis.", "The remaining notes are on the crystal's structure and ground state.", "In our tests on oxides and fluorides of Cu or Ag that is beyond divalent, the gap in r²SCAN+rVV10 was typically 45 to 65% narrower than HSE06's, which may itself be too wide."], "caution": "Some of these results are doubtful; see the notes after them.", "structure": {"cell": {"a": 9.242, "b": 2.711, "c": 5.917, "beta": 122.2}, "sites": [["Cu", "2a", 0, 0, 0], ["As", "2d", 0, 0.5, 0.5], ["O", "4i", 0.1514, 0, 0.586], ["O", "4i", 0.4394, 0, 0.1384]], "relaxed_in": "r²SCAN+rVV10", "starting_structure": "a calculated one from the Alexandria database"}, "values": {"host_band_gap_eV": 2.15, "stable_charges": [2, 1, 0], "further_charges_may_be_stable": true, "transition_levels": [{"charges": "+2/+1", "above_valence_band_eV": 1.3, "below_conduction_band_eV": 0.84}, {"charges": "+1/0", "above_valence_band_eV": 1.54, "below_conduction_band_eV": 0.61}], "formation_energy_with_fermi_level_at_valence_band_top_eV": {"+2": -0.74, "+1": 0.56, "0": 2.1}, "formation_energy_with_fermi_level_in_mid_gap_eV": 1.4, "growth_for_these_energies": {"chemical_potentials_from_elements_at_0_K_eV": {"As": -4.64, "Cu": -1.76}, "in_equilibrium_with": ["the phases into which the crystal would decompose, in its place", "solid CuAs₂O₆ from Alexandria", "solid Cu₃(AsO₄)₂ from the Materials Project"]}, "unpaired_electrons": {"+2": 0, "+1": 1, "0": 0}, "capture_of_a_carrier": {"charge_before": 1, "captures": "hole", "zero_phonon_line_eV": 1.3, "relaxation_energy_eV": null, "mean_phonon_energy_meV": null, "huang_rhys_factor": null, "classical_barrier_to_nonradiative_capture_eV": null, "emission_peak_if_radiative_eV": null, "emission_width_at_300_K_eV": null}}, "ground_state": {"method": "r²SCAN+rVV10", "program": "our DFT code", "energy_above_hull_meV_per_atom": 95, "magnetic_order": "none"}, "notes_on_the_results": {"notes": ["Aligned by the mean electrostatic potential, HSE06's valence-band top lies 0.98 eV below r²SCAN+rVV10's, and its conduction-band bottom 0.45 eV above r²SCAN+rVV10's, whose gap is 0.72 eV with the supercell's settings. Unless it is said below, a deep level stays put while those edges move, so its depth changes by that edge's shift.", "The formation energies and levels are from single points in our DFT code with r²SCAN+rVV10, at the same k-point, on the structures that VASP relaxed: the perfect cell's and the defect's at charges of +2, +1 and 0. The elements' energies are our DFT code's too, as the chemical potentials are. The structures, the spins, the orbitals that decide which states count and the relaxation that follows a capture are VASP's. So are r²SCAN's own gap and band edges above.", "At a charge of +2, it has 6 O at 1.82 to 2.21 Å, where Cu had 4 O at 1.82 Å, and lies 0.9 Å off the site. At a charge of +1, with one unpaired electron, it has 4 O at 1.87 Å, where Cu had 4 O at 1.82 Å, and lies 0.7 Å off the site. At a charge of 0, it has 4 O at 1.95 to 1.97 Å, where Cu had 4 O at 1.82 Å, and lies 0.8 Å off the site.", "By these energies the crystal can't form from O₂ at 1000 K and 1 bar (−1.10 eV for O), so, of the growths that its competing phases allow, the one that needs the least of that gas is taken, whether or not it is the best. These energies put the crystal 90 meV per atom above its competing phases of other formulas, so it is taken as level with them, which narrows the chemical potentials' range or fixes them.", "At a charge of +1 the defect can capture a hole from the valence-band top, which frees 1.30 eV. The energy that the atoms then give to phonons is uncertain, since before they move the captured carrier may lie partly in a band, so it isn't given, and nor is what follows from it. Any error in HSE06's gap passes into these energies.", "No run was made at a negative charge, since the search stops where PBEsol shows no level of the defect's own for more electrons, so such a state isn't ruled out.", "With the Fermi level less than 0.37 eV above the valence-band top its energy is below zero, so it would form until it had pushed the Fermi level back. No growth is in equilibrium with so unstable a crystal. Its own atoms' chemical potentials are on average 0.09 eV higher than those that are used, and one element's may be many times that, which would shift the formation energies, but not the levels.", "The charge +1 is stable by only 0.12 eV, which is within this method's error, so it may not be stable at all. Only the nearest neighbours are listed, so longer bonds may be left out.", "The remaining notes are on the crystal's structure and ground state.", "Another structure of this formula, one built by analogy with a form of AuAsO₄, in space group C2/c, lies 16 meV per atom below the crystal."]}, "run_times": {"this_property": ["Our DFT code, r²SCAN single point, 2 runs (6 atoms): 6 s (144 k-points) and 8 s (675 k-points) on 4 vCPUs (AMD EPYC).", "Our DFT code, r²SCAN single point with band energies, 3 runs (6 atoms, 400 k-points): from 7 s (bands at 33 k-points) to 16 s (bands at 498 k-points) on 4 vCPUs (AMD EPYC), summing to 31 s.", "Our DFT code, HSE06 single point with band energies (6 atoms, 240 k-points, bands at 5 k-points): 69 s on 16 vCPUs (AMD EPYC).", "Our DFT code, r²SCAN single point with band energies (6 atoms, 288 k-points, bands at 4 k-points): 8 s on 4 vCPUs (AMD EPYC).", "Our DFT code, r²SCAN DFPT Γ-point phonons, permittivity and Born charges with their ground state (6 atoms, 400 k-points, further k-points of its own for the field's response): 18 s on 16 vCPUs (AMD EPYC).", "pydefect, finite-size charge corrections, 9 runs: 2 to 3 s each on 4 vCPUs (AMD EPYC), summing to 25 s.", "Our DFT code, r²SCAN+rVV10 single point, 4 runs (72 atoms, 1 k-point): from 13 s to 97 s (spin-polarised, charged cell) on 4 vCPUs (Intel Xeon), summing to 3.4 min.", "Our DFT code, r²SCAN+rVV10 single point with band energies (6 atoms, 288 k-points, bands at 4 k-points): 4 s on 4 vCPUs (Intel Xeon).", "Its runs, timed or not, include those on the perfect crystal, and any on an element, but not those behind its hull of competing phases."]}}